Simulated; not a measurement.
{"formula": "Mg4Cu2Zn3", "space_group": "C2/m", "property": "electric field gradients and quadrupole couplings", "method": {"name": "r²SCAN", "program": "dft", "known_error": "In our tests on 74 crystals, 83 quadrupole couplings of various elements lay typically 10% from the measured ones, and within 25% four times in five, though small ones can be far off."}, "notes": ["The gradients are for atoms at rest. Vzz is the tensor's principal value of largest size. A coupling is the size of eQVzz/h, for the isotope's tabulated quadrupole moment Q (Stone, IAEA, INDC(NDS)-0833, 2021). A site's number counts its element's sites in the structure's order."], "caution": "Some of these results are doubtful; see the notes after them.", "structure": {"cell": {"a": 13.279, "b": 4.231, "c": 5.47, "beta": 101.21}, "sites": [["Mg", "4i", 0.2186, 0, 0.2035], ["Mg", "4i", 0.4119, 0, 0.6198], ["Cu", "4i", 0.4056, 0, 0.0922], ["Zn", "2a", 0, 0, 0], ["Zn", "4i", 0.1317, 0, 0.6938]], "relaxed_in": "r²SCAN", "starting_structure": "a calculated one from the Alexandria database"}, "values": {"sites": {"Mg1": {"Vzz_1e21_V_per_m2": -0.81, "asymmetry": 0.4, "isotope": "25Mg", "quadrupole_coupling_size_MHz": 3.89, "highest_NQR_line_MHz": 1.13}, "Mg2": {"Vzz_1e21_V_per_m2": -1.45, "asymmetry": 0.4, "isotope": "25Mg", "quadrupole_coupling_size_MHz": 7.0, "highest_NQR_line_MHz": 2.04}, "Cu": {"Vzz_1e21_V_per_m2": 2.52, "asymmetry": 0.74, "Vzz_axis": "at 79° to its shortest bond (to Zn)", "isotope": "63Cu", "quadrupole_coupling_size_MHz": 13.4, "highest_NQR_line_MHz": 7.3}, "Zn1": {"Vzz_1e21_V_per_m2": 7.21, "asymmetry": 0.51, "isotope": "67Zn", "quadrupole_coupling_size_MHz": 21.3, "highest_NQR_line_MHz": 6.1}, "Zn2": {"Vzz_1e21_V_per_m2": 6.78, "asymmetry": 0.45, "isotope": "67Zn", "quadrupole_coupling_size_MHz": 20.0, "highest_NQR_line_MHz": 5.79}}}, "ground_state": {"method": "r²SCAN", "program": "dft", "energy_above_hull_meV_per_atom": 92, "magnetic_order": "none"}, "notes_on_the_results": {"notes": ["By Löwdin's projections, Cu's d orbitals hold 9.84 electrons, and dxy + dx²−y² − (dxz + dyz)/2 − dz² is −0.02, with z along the axis of Vzz. These counts move charge from anions to cations, so they compare only between sites with like neighbours, and to about 0.03 electron. A positive imbalance makes Vzz more positive, but uneven p orbitals, which aren't counted, often outweigh it.", "At Mg1, Mg2, Zn1 and Zn2, a coarser mesh of k-points may change the gradient by up to a quarter, or by 0.04 × 10²¹ V/m² where it is small."]}, "run_times": {"this_property": ["r²SCAN single point with electric field gradients, 2 runs (9 atoms): 17 s (1,200 k-points) and 42 s (3,072 k-points) on 16 vCPUs (AMD EPYC).", "r²SCAN single point (9 atoms, 588 k-points): 14 s on 16 vCPUs (AMD EPYC).", "Together these used 19 vCPU-minutes."]}}